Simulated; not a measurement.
{"formula": "PbZr0.75Hf0.25O3", "space_group": "Pbam", "property": "random alloy", "of": {"alloy": "PbZr1-xHfxO3", "x": 0.25}, "method": {"name": "r²SCAN on a special quasirandom cell of 120 atoms, at 0 K and without the entropy of mixing; the gap is HSE06's without spin–orbit coupling, self-consistent on one k-point, plus what a dense mesh adds in the end members, and with degenerate band edges averaged", "program": "The DFT code, and icet 4.0 for the arrangement", "known_error": "In our tests on 56 compounds of Tl, Pb or Bi, HSE06 without spin–orbit coupling missed the measured gap by 0.5 eV on average, and was usually too wide; in 15 alloys, mostly of tetrahedral semiconductors, its bowing was 0.2 eV off on average."}, "notes": ["The gap with spin–orbit coupling is HSE06's, less the 0.30 eV that the coupling takes from the end members' gaps in r²SCAN, in proportion.", "In our tests two codes' mixing energies differed by up to 1.3 meV per atom, which here would be 0.03 eV in the interaction parameter.", "The distances are means over each shared site's 6 nearest atoms.", "Coordinates of k are in the reciprocal axes of the conventional cell."], "caution": "Some of these results are doubtful; see the notes after them.", "structure": {"cell": {"a": 5.905, "b": 11.802, "c": 8.212}, "sites": [["Pb", "4g", 0.2036, 0.1301, 0], ["Pb", "4h", 0.195, 0.1243, 0.5], [{"Zr": 0.75, "Hf": 0.25}, "8i", 0.2402, 0.3762, 0.2503], ["O", "4e", 0, 0, 0.2955], ["O", "4f", 0, 0.5, 0.2687], ["O", "4g", 0.1999, 0.9029, 0], ["O", "4h", 0.2244, 0.8449, 0.5], ["O", "8i", 0.0318, 0.2385, 0.2208]], "relaxed_in": "r²SCAN", "starting_structure": "one between the relaxed PbZrO3 and PbHfO3, both begun in the structure of PbZrO3, which is a measured one from the Crystallography Open Database"}, "values": {"band_gap_eV": 3.85, "band_gap_with_spin_orbit_eV": 3.55, "gap_type": null, "valence_top_at": "Γ", "conduction_bottom_at": "Γ", "gaps_to_the_conduction_edge_at_other_points_eV": {"zone-boundary point k = (0.5, 0, 0)": 4.09}, "bowing_at_this_x_eV": -0.01, "end_members_gaps_in_this_structure_eV": {"PbZrO3": 3.86, "PbHfO3": 3.82}, "mixing_energy_meV_per_atom": 0.2, "interaction_parameter_eV_per_shared_site": 0.005, "formation_energy_eV_per_atom": -2.723, "density_g_per_cm3": 8.55, "volume_Å3_per_atom": 14.31, "volume_above_vegards_law_percent": 0.0, "mean_nearest_neighbour_distances_Å": {"Zr–O": 2.11, "Hf–O": 2.1}}, "ground_state": {"method": "r²SCAN", "program": "dft", "energy_above_hull_meV_per_atom": 30}, "notes_on_the_results": {"notes": ["The direct and indirect gaps are too close to tell which is the smaller.", "Among measured and predicted phases the hull is of ZrO2 (P2_1/c), PbO (P4/nmm) and HfO2 (P2_1/c), and lies 30 meV per atom below the end members in this structure, from which the mixing energy is taken.", "The structure is the supercell's average, in PbZrO3's symmetry, and the atoms lie up to 0.03 Å from its sites. A learned potential took the relaxation's first steps, and DFT finished it.", "The formation energy is relative to fcc Pb, ω-Zr (lower in r²SCAN than its usual form), hcp Hf and O₂ molecules."]}, "run_times": {"this_property": ["The learned potential PET-MAD, first guess at the structure, which DFT may not use, 2 runs (40 atoms): 10 to 19 s each on 4 vCPUs.", "r²SCAN single point, 3 runs (40 atoms): from 24 s (16 k-points, spin-polarised) to 78 s (80 k-points) on 4 vCPUs, summing to 2.4 min.", "r²SCAN relaxation (40 atoms, 16 k-points, 6 steps): 32 s on 4 vCPUs (AMD EPYC 9R45).", "r²SCAN single point with band energies, 3 runs (40 atoms, 16 k-points): from 6 s (bands at 6 k-points) to 29 s (bands at 42 k-points) on 16 vCPUs, summing to 44 s.", "r²SCAN+SOC single point with band energies (40 atoms, 12 k-points, bands at 11 k-points): 23 s on 16 vCPUs (AMD EPYC).", "r²SCAN single point, 3 runs (40 atoms): from 30 s (24 k-points) to 74 s (16 k-points, spin-polarised) on 4 vCPUs (Intel Xeon), summing to 2.4 min.", "r²SCAN single point (40 atoms, 80 k-points): 24 s on 16 vCPUs (Intel Xeon).", "r²SCAN relaxation, 2 runs (5 steps): 18 s (40 atoms, 16 k-points) and 2.1 min (120 atoms, 2×2×2 k-mesh) on 16 vCPUs (Intel Xeon).", "r²SCAN single point with band energies, 4 runs: from 12 s (40 atoms, 16 k-points, bands at 6 k-points) to 19 s (40 atoms, 16 k-points, bands at 14 k-points) on 16 vCPUs, summing to 61 s.", "r²SCAN single point with band energies, 2 runs (40 atoms, 3 k-points, bands at 2 k-points): 13 to 17 s each on 4 vCPUs (Intel Xeon).", "The learned potential PET-MAD, relaxations of the shaken end members, with the choice of their supercell (120 atoms): 36 s on 4 vCPUs (Intel Xeon).", "HSE06 single point with band energies, 2 runs (40 atoms, 18 k-points, bands at 2 k-points): 39 to 49 s each on 32 vCPUs (Intel Xeon).", "HSE06 single point with band energies, 2 runs (40 atoms, 3 k-points, bands at 2 k-points): 82 to 92 s each on 16 vCPUs (Intel Xeon).", "icet and the learned potential PET-MAD, search for a special quasirandom structure, and its relaxation to start DFT from (120 atoms): 28 s on 4 vCPUs (Intel Xeon).", "r²SCAN+SOC single point with band energies, 2 runs (40 atoms, 3 k-points, bands at 2 k-points): 15 to 29 s each on 16 vCPUs (Intel Xeon).", "HSE06 single point with unfolded bands (120 atoms, 1 k-point, bands at 2 k-points): 42 min on 16 vCPUs (Intel Xeon).", "Together these used 15 vCPU-hours.", "Of these, the runs added for a random alloy's supercell (methods run: a learned potential, r²SCAN, HSE06, r²SCAN+SOC) used 15 vCPU-hours.", "A calculation may also rest on runs that weren't added for it.", "Its runs, timed or not, include those on its pure end members."]}}